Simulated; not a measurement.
{"formula": "ScAgIn2", "space_group": "P4/mmm", "property": "Bader charges", "method": {"name": "r²SCAN, with Bader's analysis of the density", "program": "our DFT code", "known_error": "In our tests on over 100 crystals, our DFT code's and VASP's mean charges of an element differed by 0.01 e in the median, and by about 0.3 e at most, in perchlorates, where our DFT code's match a calculation with all the electrons."}, "notes": ["A Bader charge is not an oxidation state: in a salt it's usually smaller, and in an alloy it also counts how the atoms share the space.", "Our own script averages the atoms' charges, and gives any maximum of the density on a bond between two like atoms of a non-metal or metalloid to those atoms.", "Electrons between the atoms, as in an electride, count as an atom's unless the density has a maximum there."], "structure": {"cell": {"a": 4.415, "c": 4.309}, "sites": [["Sc", "1a", 0, 0, 0], ["Ag", "1c", 0.5, 0.5, 0], ["In", "2e", 0, 0.5, 0.5]], "relaxed_in": "r²SCAN", "starting_structure": "a calculated one from the Alexandria database"}, "values": {"mean_charges_e": {"Sc": 1.44, "Ag": -0.67, "In": -0.38}, "mean_basin_volumes_Å3": {"Sc": 12.5, "Ag": 22.8, "In": 24.3}}, "ground_state": {"method": "r²SCAN", "program": "our DFT code", "energy_above_hull_meV_per_atom": 29, "magnetic_order": "none"}, "run_times": {"this_property": ["Our DFT code, r²SCAN single point with Bader charges (4 atoms, 2,420 k-points): 20 s on 4 vCPUs (AMD EPYC)."]}}